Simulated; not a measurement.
{"formula": "ZnS", "space_group": "R3m", "property": "point defect", "of": {"defect": "interstitial H"}, "method": {"name": "r²SCAN supercell at one k-point, searched from several starting structures in PBEsol, corrected for its size, and set against HSE06's band edges", "program": "VASP 6.6.1, with our DFT code for the band edges and the permittivity, and pydefect 0.10.1 for the correction", "known_error": "Hydrogen's levels were 0.07 eV from measured ones on average in eight semiconductors, though in wide gaps it came out deep where a shallow state is also seen; formation energies were 0.5 eV off for Schottky and Frenkel pairs, nearly all in halides, and a like calculation of neutral oxygen vacancies was 0.8 eV off."}, "notes": ["Charges from +1 to −1 were calculated, in a supercell of 70 atoms whose images lie 10.1 Å apart. There, at one k-point, VASP relaxed 13 defect structures with PBEsol, and then, with r²SCAN, the best at each charge that the defect held. A relaxation stops, often at its first step in the second functional, once it is predicted to gain under 4 meV more in the first or 8 meV in the second, and that gain is counted. One that runs out of steps may have up to 50 meV left. The size correction (after Kumagai and Oba) uses a static permittivity of 8.3 to 8.7 by axis.", "H₂ is taken as no richer than at 1000 K and 1 bar, and all else is at 0 K. Steam and hydrogen's other gaseous compounds are counted only as solids at 0 K, so in a crystal that hydrogen reduces easily the true formation energy is higher.", "Only a few of its possible places were calculated, so a lower one may have been missed. Only the nearest neighbours are listed, so longer bonds may be left out. HSE06 often makes so wide a gap too narrow, by a few tenths of an eV or, in the widest, by over 2 eV, so levels may lie further from one edge or both than is given, and one just inside the true gap may be missed. The edges' error also passes into the formation energies of charged states, and of those with a shallow or localised carrier.", "The remaining notes are on the crystal's structure and ground state.", "The gap in r²SCAN is typically 20 to 30% too narrow, by our tests."], "caution": "Some of these results are doubtful; see the notes after them.", "values": {"host_band_gap_eV": 3.42, "stable_charges": [1, -1], "transition_levels": [{"charges": "+1/-1", "above_valence_band_eV": 2.13, "below_conduction_band_eV": 1.29}], "formation_energy_with_fermi_level_at_valence_band_top_eV": {"+1": 0.45, "0": 3.0, "-1": 4.71}, "formation_energy_with_fermi_level_in_mid_gap_eV": 2.16, "growth_for_these_energies": {"favours_the_defect": "most", "chemical_potentials_from_elements_at_0_K_eV": {"H": -0.71}, "in_equilibrium_with": ["H₂ gas at 1000 K and 1 bar"]}, "capture_of_a_carrier": {"charge_before": -1, "captures": "hole", "zero_phonon_line_eV": 1.72, "relaxation_energy_eV": 0.72, "mean_phonon_energy_meV": 20, "huang_rhys_factor": 36.3, "classical_barrier_to_nonradiative_capture_eV": 0.35, "emission_peak_if_radiative_eV": 1.0, "emission_width_at_300_K_eV": 0.46}}, "structure": {"cell": {"a": 3.807, "c": 46.802}, "sites": [["Zn", "3a", 0, 0, 0], ["Zn", "3a", 0, 0, 0.1334], ["Zn", "3a", 0, 0, 0.2667], ["Zn", "3a", 0, 0, 0.4001], ["Zn", "3a", 0, 0, 0.5335], ["S", "3a", 0, 0, 0.0499], ["S", "3a", 0, 0, 0.1833], ["S", "3a", 0, 0, 0.3166], ["S", "3a", 0, 0, 0.45], ["S", "3a", 0, 0, 0.5834]], "relaxed_in": "r²SCAN", "starting_structure": "a measured one from the Crystallography Open Database"}, "ground_state": {"method": "r²SCAN", "program": "our DFT code", "energy_above_hull_meV_per_atom": 0, "magnetic_order": "none"}, "notes_on_the_results": {"notes": ["Aligned by the mean electrostatic potential, HSE06's valence-band top lies 0.46 eV below r²SCAN's, and its conduction-band bottom 0.20 eV above r²SCAN's, whose gap is 2.77 eV with the supercell's settings. Unless it is said below, a deep level stays put while those edges move, so its depth changes by that edge's shift.", "The level (+1/−1) takes more than one electron at once (negative U), and there the charge 0 lies 0.42 eV higher.", "At a charge of +1, it has 1 S at 1.35 Å, and one Zn atom has moved 0.8 Å away from it. At a charge of −1, it has 3 Zn at 1.88 to 1.93 Å.", "At a charge of −1 the defect can capture a hole from the valence-band top, which frees 1.72 eV. The atoms then move, by 5.4 amu^½ Å in mass-weighted distance, and give 0.72 eV to phonons, so the emission peaks at 1.00 eV. Of that relaxation, 0.10 eV is the correction for the cell's size, mostly for the ions' polarisation beyond it. The motion and its forces are only those within the cell. By the forces that set off that motion, the phonons' mean energy is 20 meV, and so the Huang–Rhys factor is 36. That makes the band 0.28 eV wide at half its height in the cold, and 0.46 eV at 300 K. The two states' parabolas cross 0.35 eV up, which is the classical barrier to capture without light. Any error in HSE06's gap passes into these energies. This capture is at the level (0/−1), 1.72 eV above the valence-band top and 1.70 eV below the conduction-band bottom. That isn't among the levels above, since the state at a charge of 0 misses being stable by 0.42 eV where it comes nearest. In that state, with one unpaired electron and 55% of the atoms' spin on one H, it has 3 Zn at 2.19 to 2.28 Å and 2 S at 2.67 Å. Stiff modes rule the phonons' mean energy, so the Huang–Rhys factor is a lower bound. In our tests in GaN, this method's emission peaks were 0.15 to 0.9 eV too low.", "Another form of this crystal is 2 meV per atom lower, so this one may be unstable to a distortion that this supercell can't hold."]}, "run_times": {"this_property": ["Our DFT code, r²SCAN single point (10 atoms, 64 k-points): 6 s on 4 vCPUs (Intel Xeon).", "Our DFT code, HSE06 single point (10 atoms, 64 k-points): 31 s on 16 vCPUs (Intel Xeon).", "Our DFT code, r²SCAN single point with band energies (10 atoms, 121 k-points, bands at 4 k-points): 17 s on 4 vCPUs (Intel Xeon).", "Our DFT code, r²SCAN DFPT Γ-point phonons, permittivity and Born charges with their ground state (10 atoms, 100 k-points, 240-point k-mesh for the field's response in a reduced basis): 8.2 min on 16 vCPUs (Intel Xeon).", "pydefect, finite-size charge corrections, 14 runs: 2 to 3 s each on 4 vCPUs (AMD EPYC), summing to 30 s.", "Its runs, timed or not, include those on the perfect crystal, and any on an element, but not those behind its hull of competing phases."]}}